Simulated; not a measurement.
{"formula": "Ca3Pd3Ga8", "space_group": "C2/m", "property": "optical response and colour of a metal", "method": {"name": "r²SCAN", "program": "dft", "known_error": "In our tests on 21 metals, its reflectance near 633 nm missed the measured one by 4 percentage points in the median, but by 19 to 28 in copper, TiN and AuAl₂, and in an earlier test by 38 in VN."}, "notes": ["The spectrum is that of independent particles, without local fields or spin–orbit coupling. The free electrons' damping isn't calculated, but taken as 0.1 eV. The transitions between bands are smeared by 0.1 eV, and their lifetimes, which would smooth peaks and dips, are left out.", "A reflectance is a flat surface's at normal incidence, and the colour is that of its mirror reflection in daylight. They and ε are means over polarisations. The film is free-standing and has that mean ε, and the sunlight is AM1.5G. The sphere is far smaller than the wavelength, and a value for a range is a mean over photon energy.", "The lowest plasmon is taken as the first energy at which ε₁ rises through zero with an ε₂ under 2, or under 5 if that zero is sharp. The strongest peak of energy loss can lie far higher. Over 8 eV ε₁ often grazes zero, so the plasmon can be many eV wide, and another zero could have counted. Its energy hasn't been tested against measurement."], "structure": {"cell": {"a": 15.565, "b": 4.353, "c": 9.153, "beta": 123.72}, "sites": [["Ca", "2a", 0, 0, 0], ["Ca", "4i", 0.2932, 0, 0.3021], ["Pd", "2c", 0, 0, 0.5], ["Pd", "4i", 0.3366, 0, 0.9969], ["Ga", "4i", 0.1387, 0, 0.8448], ["Ga", "4i", 0.1405, 0, 0.4243], ["Ga", "4i", 0.3433, 0, 0.7216], ["Ga", "4i", 0.4975, 0, 0.3198]], "relaxed_in": "r²SCAN", "starting_structure": "a calculated one from the Alexandria database"}, "values": {"unscreened_plasma_energy_of_free_electrons_eV": 3.59, "least_unscreened_plasma_energy_over_polarisations_eV": 2.6, "polarisation_of_plasmon_and_onset": "in the direction in which the crystal conducts best", "lowest_plasmon_eV": 13.45, "interband_onset_eV": null, "reflectance_percent": {"450 nm": 57, "550 nm": 61, "633 nm": 63, "650 nm": 63}, "permittivity_at_633_nm": {"ε1": -6.8, "ε2": 24}, "interband_ε2": {"0.5 eV": 73, "0.75 eV": 55, "1 eV": 48, "1.25 eV": 40, "1.5 eV": 28, "2 eV": 23, "3 eV": 12, "5 eV": 6.2}, "plasmonic_quality_−ε1/ε2_at_633_nm": 0.28, "colour_CIELAB": {"L*": 83, "a*": -1, "b*": 4, "C*": 4}, "sunlight_absorbed_by_an_opaque_piece_percent": 36, "daylight_through_a_10_nm_film_percent": 20, "width_of_hyperbolic_range_eV": 0.0, "absorption_of_a_small_sphere_in_water_um2_per_um3": {"400 to 700 nm": 16, "700 to 1350 nm": 4.1}, "mean_interband_ε2_from_800_to_2500_nm": 47}, "ground_state": {"method": "r²SCAN", "program": "dft", "energy_above_hull_meV_per_atom": 38, "magnetic_order": "none"}, "notes_on_the_results": {"notes": ["The free electrons' plasma energy is 3.59 eV (4.6 along b, 3.3 nearly perpendicular to the ab plane and 2.6 at 8° from a). The plasmon is given for light polarised in the direction in which the crystal conducts best. With the transitions between bands, the lowest plasmon lies at 13.45 eV, where that polarisation's ε₁ rises through zero and ε₂, with the free electrons' part, is 0.63.", "For light polarised in the direction in which the crystal conducts best, the ε₂ of the transitions between bands is already over 1 at 0.3 eV, the lowest energy that is looked at, so no onset is given. A clear window, in which it stays under 1 just above the plasmon, is looked for only where the plasmon lies under 5 eV.", "At 633 nm, depending on the polarisation, the reflectance runs from 61 to 64%, a contrast of 3 points.", "The absorption of a small sphere of it in water has no strong, clear peak between 0.5 and 5 eV, but rises to 87 μm² per μm³ by 5 eV. The sphere's plasmon needs ε₁ near −3.5 and a small ε₂.", "From 0.31 eV to 1.83 eV, ε₁ is negative for one polarisation and positive for another, and that is the widest of several such stretches. But to count as hyperbolic it has to be larger in size than ε₂ in both, and no such range is 0.05 eV wide. Within that stretch it comes nearest at 0.63 eV, where ε is −30 + 74i along b and 20 + 49i at 15° from a.", "The remaining notes are on the crystal's structure and ground state.", "Another structure of this formula, one from Alexandria in space group Immm, lies 23 meV per atom below the crystal."]}, "run_times": {"this_property": ["r²SCAN single point with independent-particle optics (14 atoms, 240 k-points, 120-point k-mesh for the optics, 202 bands, k·p interpolation between the k-points): 2.4 min on 16 vCPUs (Intel Xeon)."]}}